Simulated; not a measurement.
{"formula": "Pt2CuAl", "space_group": "P4/mmm", "property": "surface energy and work function", "of": {"face": "(1 1 1)", "termination": "Pt2CuAl, with Pt2CuAl at 2.19 Å beneath it as cut"}, "method": {"name": "r²SCAN on a slab", "program": "dft", "known_error": "In our r²SCAN tests, work functions were 0.2 eV too low on average and up to 0.7 (37 faces of 16 crystals), and five elements' mean surface energies within 21% of measurement; compounds' are untested."}, "notes": ["The surface stress is rough: in our test on one face of a metal, it went from 0.8 to 1.9 N/m with the mesh and the thickness.", "The cut breaks 15.9 Pt–Al (2.64 Å), 15.9 Pt–Cu (2.64 Å), 8.0 Cu–Al (2.80 Å) and 8.0 Pt–Pt (2.80 Å) bonds per nm², for the two new faces together.", "The slab is bare and stoichiometric. A learned potential (PET-OMat) chose its cut and starting positions, from which r²SCAN relaxed it. A reconstruction may have been missed, and no other thickness was tried.", "The values leave out spin–orbit coupling.", "The remaining notes are on the crystal's structure and ground state.", "A real form can lie above another if it is made at high pressure or temperature. DFT can also misrank two forms, as r²SCAN puts rutile above anatase, and hcp Co above bcc."], "caution": "The crystal's structure or ground state is in some doubt; see the notes after the results.", "structure": {"cell": {"a": 3.966, "c": 3.497}, "sites": [["Pt", "2e", 0, 0.5, 0.5], ["Cu", "1a", 0, 0, 0], ["Al", "1c", 0.5, 0.5, 0]], "relaxed_in": "r²SCAN", "starting_structure": "a calculated one from the Materials Project", "slab": {"atoms": 28, "thickness_A": 15.3, "surface_cell": {"a": 5.29, "b": 5.29, "gamma": 64.1}}}, "values": {"surface_energy_J_per_m2": 1.71, "work_function_eV": 5.09, "tensile_surface_stress_averaged_over_directions_N_per_m": 3.2, "outer_atoms_move_out_from_slab_middle_A": {"Cu": 0.09, "Pt": -0.09, "Al": 0.03}}, "ground_state": {"method": "r²SCAN", "program": "dft", "energy_above_hull_meV_per_atom": 12, "magnetic_order": "none"}, "notes_on_the_results": {"notes": ["The remaining notes are on the crystal's structure and ground state.", "The crystal lies 12 meV per atom above another structure of this formula, one from Alexandria in space group I4/mmm."]}, "run_times": {"this_property": ["The learned potential PET-OMat, first guess at the structure, which DFT may not use (4 atoms): 13 s on 4 vCPUs (AMD EPYC).", "The learned potential PET-OMat, screening and relaxations of candidate slabs, 3 runs (at most 112 atoms): from 25 s (1 face) to 2.8 min (13 faces) on 16 vCPUs, summing to 3.7 min.", "r²SCAN relaxation in a fixed cell, 5 runs (cell with vacuum): from 16 s (16 atoms, 100 k-points, 4 steps) to 46 s (32 atoms, 49 k-points, 4 steps) on 16 vCPUs (AMD EPYC), summing to 2.4 min.", "r²SCAN single point, 4 runs (cell with vacuum): from 34 s (28 atoms, 121 k-points) to 57 s (32 atoms, 100 k-points) on 16 vCPUs (AMD EPYC), summing to 2.9 min.", "r²SCAN single point, 5 runs: from 15 s (4 atoms, 3,724 k-points) to 47 s (16 atoms, 196 k-points, cell with vacuum) on 4 vCPUs (AMD EPYC), summing to 2.4 min.", "Together these used 2.6 vCPU-hours.", "These runs were for 5 cuts of its faces together."]}}